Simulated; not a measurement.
{"formula": "SrAu2O4", "space_group": "I4_1/a", "property": "point defect", "of": {"defect": "Gd on Sr's site"}, "method": {"name": "HSE06 supercell at one k-point, with the atoms held where r²SCAN left them after a search in PBEsol, and corrected for its size, with the 4f electrons of Gd held in the core, as many as Gd³⁺ has", "program": "VASP 6.6.1, with our DFT code for the band gap and the permittivities, and pydefect 0.10.1 for the correction", "known_error": "This sort of defect wasn't checked systematically, but donors' levels deeper than 0.1 eV were 0.3 eV from measured ones on average, and anion vacancies' 0.5 eV; any level at which the 4f shell of Gd gains or loses an electron is missing, and so is any charge that needs one."}, "notes": ["Charges from +1 to −1 were calculated, in a supercell of 70 atoms whose images lie 10.2 Å apart. There, at one mean-value k-point, away from Γ, VASP relaxed ten defect structures with PBEsol, and then, with r²SCAN, the best at each charge that the defect held. A relaxation stops, often at its first step in the second functional, once it is predicted to gain under 4 meV more in the first or 8 meV in the second, and that gain is counted. One that runs out of steps may have up to 50 meV left. The size correction (after Kumagai and Oba) uses a static permittivity of 8.9 to 10.8 by axis.", "Only the nearest neighbours are listed, so longer bonds may be left out.", "The remaining notes are on the crystal's structure and ground state.", "In our tests on compounds of Rh, Ir, Pd, Pt or Au with oxygen or a halogen, the gap in r²SCAN was typically 30 to 50% narrower than HSE06's, which may itself be too wide.", "With spin–orbit coupling a gap in r²SCAN is usually too narrow, so it needn't be nearer the real one than the gap without."], "caution": "Some of these results are doubtful; see the notes after them.", "values": {"host_band_gap_eV": 3.25, "stable_charges": [1, 0], "further_charges_may_be_stable": true, "transition_levels": [{"charges": "+1/0", "above_valence_band_eV": 2.7, "below_conduction_band_eV": 0.55}]}, "structure": {"origin_choice": 2, "cell": {"a": 6.213, "c": 10.188}, "sites": [["Sr", "4a", 0, 0.25, 0.125], ["Au", "8d", 0, 0, 0.5], ["O", "16f", 0.151, 0.4692, 0.3268]], "relaxed_in": "r²SCAN", "starting_structure": "a measured one from the Crystallography Open Database"}, "ground_state": {"method": "r²SCAN", "program": "our DFT code", "energy_above_hull_meV_per_atom": 0, "magnetic_order": "none"}, "notes_on_the_results": {"notes": ["VASP then ran HSE06 on two of the defect's structures and on the perfect cell, with the atoms held. Those are the states that were stable in r²SCAN or might become so, and the hybrid hasn't tested any other charge. The valence-band top is the perfect cell's highest level, moved by r²SCAN's step from its k-point to the true top, and the gap of 3.3 eV is HSE06's by our DFT code. These values leave out spin–orbit coupling, which narrows the ground state's gap by 0.11 eV.", "As the Fermi level rises through the gap, the defect's charge goes from +1 to 0. (+1/0) lies 2.70 eV above the valence-band top and 0.55 eV below the conduction-band bottom. No negative state was found to be stable in the gap (but no starting structure put a second electron into the first one's distortion).", "Counting from the valence-band top, the study from r²SCAN's energies, in the same gap, has (+1/0) at 2.54 eV. That study's energy at a charge of 0 isn't plain r²SCAN's, whose self-interaction tends to spread a carrier. The trapped electron's energy is taken from its orbital, as calculated in the same structure without that carrier. Not all of that study's levels are settled.", "At a charge of +1, it has 8 O at 2.43 to 2.51 Å, where Sr had 8 O at 2.61 to 2.64 Å. At a charge of 0, with one unpaired electron and 50% of the atoms' spin on one Au, it has 8 O at 2.35 to 2.55 Å, where Sr had 8 O at 2.61 to 2.64 Å.", "With self-interaction taken out, the study in r²SCAN traps an electron 0.71 eV from the conduction-band bottom, at a charge of 0. Methods can differ by half an eV or more on such a carrier, even on one structure.", "The 4f electrons of Gd are held in the core, so any band edge, level or trapping that they would bring is left out. At a charge of −1 the extra electrons spread widely from each of the search's usual starting structures that settled in PBEsol, whose conduction band lies too low. So four distorted starting structures were relaxed again at a k-point where that band lies 0.13 eV higher. None gave a settled structure with those electrons localised in the gap. A DX centre isn't ruled out.", "HSE06 often makes so wide a gap too narrow, by a few tenths of an eV or, in the widest, by over 2 eV, so levels may lie further from one edge or both than is given, and one just inside the true gap may be missed."]}, "run_times": {"this_property": ["Our DFT code, r²SCAN single point (14 atoms, 4×4×4 k-mesh): 8 s on 4 vCPUs (AMD EPYC).", "Our DFT code, HSE06 single point with band energies (14 atoms, 4×4×4 k-mesh, bands at 2 k-points): 44 s on 16 vCPUs (AMD EPYC).", "Our DFT code, r²SCAN single point with band energies (14 atoms, 5×5×5 k-mesh, bands at 4 k-points): 10 s on 4 vCPUs (AMD EPYC).", "Our DFT code, r²SCAN DFPT Γ-point phonons, permittivity and Born charges with their ground state (14 atoms, 75 k-points, further k-points of its own for the field's response): 20 s on 16 vCPUs (AMD EPYC).", "pydefect, finite-size charge corrections, 17 runs: 2 to 4 s each on 4 vCPUs (AMD EPYC), summing to 42 s.", "Its runs, timed or not, include those on the perfect crystal, and the semilocal search for the defect's structures."]}}